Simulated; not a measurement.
{"material": "amorphous Si oxynitride with 17% N", "nominal_atomic_percent": {"N": 11.02, "O": 53.81, "Si": 35.17}, "how_its_cells_were_made": "The learned potential PET-MAD-S 1.6 cooled 6 melts of about 100 atoms (starting temperature 3800 to 4500 K) at 84 to 99 K/ps, with its pressure corrected to DFT's, to 45% of their starting temperature, and then to 300 K in a few ps. VASP, in r²SCAN+rVV10 without spin, then relaxed each glass's atoms and volume at 0 K. Springs kept the hot anions from pairing. So fast a quench leaves more disorder than a real glass has, and the composition may really crystallise or unmix.", "cell": "Number 4 of 6. One cell's values scatter about the glass's.", "atoms_in_the_cell": {"N": 10, "O": 53, "Si": 34}, "structure": {"method": "A learned potential's quench, last relaxed in r²SCAN+rVV10 by our DFT code.", "cubic_cell_side_angstrom": 11.291, "positions_angstrom": {"N": [[4.83, 3.39, 4.75], [1.41, 3.85, 0.41], [4.32, 10.9, 6.9], [4.27, 5.21, 0.48], [2.88, 1.51, 5.4], [5.28, 10.75, 4.71], [0.11, 0.88, 4.75], [0.9, 5.57, 7.81], [0.02, 5.94, 10.82], [2.77, 3.83, 2.46]], "O": [[4.42, 11.22, 2.38], [7.87, 2.2, 1.15], [2.0, 7.87, 3.56], [2.95, 7.95, 5.88], [7.93, 8.78, 11.2], [9.57, 5.85, 4.53], [9.86, 10.19, 10.08], [1.88, 6.52, 1.36], [6.26, 9.29, 2.52], [5.03, 2.44, 2.09], [2.88, 4.09, 6.49], [5.17, 0.61, 0.06], [0.63, 1.9, 2.28], [7.29, 10.18, 6.43], [1.16, 0.3, 7.11], [9.35, 8.66, 7.09], [2.99, 0.95, 8.88], [8.57, 4.38, 2.59], [10.81, 4.04, 9.42], [1.22, 10.12, 9.36], [10.83, 5.74, 2.24], [0.26, 10.84, 0.55], [4.99, 7.67, 4.07], [11.01, 8.19, 1.19], [9.9, 6.72, 8.84], [8.9, 10.94, 1.22], [8.0, 7.98, 4.96], [7.51, 7.97, 8.76], [4.12, 7.94, 1.72], [0.53, 9.28, 5.35], [11.21, 10.13, 2.99], [6.09, 6.85, 10.59], [7.02, 0.44, 2.87], [7.04, 5.38, 4.82], [2.83, 1.49, 0.98], [4.72, 5.92, 5.84], [2.0, 9.27, 1.42], [0.71, 2.86, 6.58], [6.37, 6.75, 1.8], [10.74, 3.57, 3.88], [9.44, 10.25, 4.96], [5.43, 8.46, 6.48], [9.81, 3.73, 0.48], [0.36, 1.02, 9.6], [7.55, 11.29, 10.4], [5.67, 0.62, 8.87], [5.06, 5.09, 3.14], [7.08, 4.64, 0.43], [5.7, 9.49, 10.08], [4.61, 2.33, 7.3], [8.31, 6.25, 6.88], [2.67, 10.26, 4.59], [9.44, 1.39, 3.07]], "Si": [[8.28, 3.78, 1.1], [2.78, 4.89, 1.02], [5.69, 10.05, 6.22], [4.49, 7.5, 5.6], [5.98, 11.1, 10.21], [1.21, 1.42, 5.93], [5.79, 10.72, 3.11], [0.43, 9.63, 1.57], [0.15, 6.64, 1.03], [10.98, 10.47, 4.56], [8.52, 9.27, 5.85], [2.58, 7.92, 2.05], [11.15, 4.21, 11.01], [4.37, 1.15, 1.33], [8.58, 10.26, 11.08], [4.38, 0.89, 8.0], [8.3, 0.92, 2.04], [5.49, 5.0, 4.72], [5.85, 5.78, 0.52], [1.4, 4.25, 7.07], [5.51, 7.86, 2.55], [0.03, 10.83, 10.26], [9.93, 4.88, 3.29], [6.77, 8.23, 10.18], [10.86, 1.97, 3.5], [8.22, 6.38, 5.28], [2.01, 8.82, 4.89], [11.09, 5.66, 9.07], [4.37, 3.6, 3.04], [1.85, 2.66, 1.57], [3.82, 2.85, 5.98], [3.73, 11.26, 5.3], [1.53, 0.3, 8.68], [8.77, 7.4, 7.94]]}}, "density": {"method": "The volume that VASP's r²SCAN+rVV10 gave after the learned potential's quench.", "known_error": "It was 4% from the measured density (root mean square) in 45 oxide glasses and dense films.", "caution": "Some of these results are doubtful; see the notes after them.", "g_per_cm3": 2.24, "notes_on_the_results": {"caution": ["In this cell, 8.3% of the volume lies over 2.2 Å from any atom, where another cell of this glass has 2%. Such holes can put the density, the conductivity and the dielectric constants far under a dense film's."]}}, "thermal_conductivity": {"method": "Calculated by the harmonic theory of Allen and Feldman, in r²SCAN+rVV10 without spin, by our plane-wave PAW DFT code. That relaxed the cell's atoms again at its volume, to 0.003 eV/Å, and found its force constants by perturbation theory, at 500 eV and Γ. They were interpolated to 4×4×4 wavevectors, with the long-ranged forces of the Born charges. A mode's diffusivity sums its couplings to the others by the heat flux, and we gave that sum's delta function a Gaussian's standard deviation of 1.6 meV, which is four spacings of the lower half of the modes. The modes have Bose–Einstein statistics, and the structure is frozen at every temperature. Anharmonicity, the long free paths of sound waves, any electrons' heat and a film's interfaces are left out.", "known_error": "It usually reads low, and it failed its check on films. For about 55 bulk oxide glasses at room temperature, it gave a median 0.8 of the measured value, and 0.65 to 1.1 for eight in ten. About a quarter of those were measured as diffusivities, which we multiplied by our own heat capacities. For 19 oxide and nitride films the median was 0.8 too, but that range was 0.5 to 1.6, and it predicted the changes between one laboratory's films no better than assuming none. In–Zn and In–Ga–Zn oxides read 0.45 to 0.75, and no oxide of Hf or Zr could be checked. Other temperatures are nearly unchecked, and the cold values can be much lower still, as Si₃N₄'s was at 100 K.", "at_300_k_w_per_m_k": 0.905, "along_x_y_and_z_at_300_k_w_per_m_k": [1.01, 0.915, 0.786], "by_temperature_w_per_m_k": {"100 K": 0.421, "150 K": 0.604, "200 K": 0.735, "250 K": 0.831, "300 K": 0.905, "400 K": 1.01, "500 K": 1.07, "600 K": 1.12}}, "dielectric_response": {"method": "Perturbation theory in r²SCAN+rVV10 by our DFT code, on a shifted 2×2×2 mesh, with the ions' part from the harmonic modes at Γ. One soft mode can dominate that part in a cell.", "known_error": "These weren't themselves checked against measurements. In 356 oxide cells both constants were a median 2% above those of a method in VASP, whose static constant erred by about 25% against measured oxides. That one was 1.6 to 1.8 times too high for five of nine films with much La or Zr, and only 0.4 to 0.6 of the four highest measured constants, those of Nb₂O₅, SrTa₂O₆, LaLuO₃ and a bismuth borate.", "electronic_dielectric_constant": 2.32, "static_dielectric_constant": 4.1, "mean_born_charges_e": {"N": -1.92, "O": -1.64, "Si": 3.12}}, "run_times": ["r²SCAN+rVV10 relaxation, perturbation theory with a field and Allen–Feldman sums in our DFT code (97 atoms): 447 s on 16 vCPUs (AMD EPYC)."]}